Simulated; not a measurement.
{"formula": "ScFeRu4Ga2", "space_group": "P4/mmm", "property": "magnetic ground state among collinear orders", "method": {"name": "r²SCAN", "program": "dft", "known_error": "On metals of V to Ni other than oxides and halides in our tests, it told rightly whether a magnet has a net moment or is an antiferromagnet in 82 of 96, made strong magnets' net moments 14% too large on average, and gave moments to 13 of 22 that have no magnetic order. Its competing phases and elements may have used any of our builds. Put on one zero, their energies agreed within 0.13 meV per atom in nine of ten, but about one magnetic run in fifty ended in another state."}, "notes": ["The moments are spins alone, and a site's is that within a sphere whose radius is about 0.4 of its atom's shortest bond.", "Plain r²SCAN's moments in the antiferromagnetic metals that we tested were about right where the measured ones are large, but 1 to 2 μB too high where those are about 2 μB or less. Plain r²SCAN also gives moments, small or large, to many metals that have no magnetic order."], "caution": "Some of these results are doubtful; see the notes after them.", "values": {"magnetic_order": "antiferromagnetic", "kind_of_order_is_decided_in_this_method": true, "net_moment_μB_per_formula_unit": 0.0, "site_moments_μB": {"Fe": [2.86, -2.86], "Ru": [0.04, -0.04, 0.0]}, "list_of_orders": [{"order": "the ground state's order (spins opposed in half of the Fe–Fe pairs at 4.27 Å and all at 6.13 Å)", "energy_meV_per_magnetic_atom": -68}, {"order": "spins opposed in half of the Fe–Fe pairs at 4.27 Å and none at 6.13 Å", "energy_meV_per_magnetic_atom": -28}, {"order": "spins opposed in none of the Fe–Fe pairs at 4.27 Å and all at 6.13 Å", "energy_meV_per_magnetic_atom": -26}, {"order": "spins opposed in all of the Fe–Fe pairs at 4.27 Å and all at 6.13 Å", "energy_meV_per_magnetic_atom": -12.6}, {"order": "parallel spins", "energy_meV_per_magnetic_atom": 0}]}, "structure": {"cell": {"a": 4.27, "c": 6.119}, "sites": [["Sc", "1a", 0, 0, 0], ["Fe", "1d", 0.5, 0.5, 0.5], ["Ru", "4i", 0, 0.5, 0.267], ["Ga", "1b", 0, 0, 0.5], ["Ga", "1c", 0.5, 0.5, 0]], "relaxed_in": "r²SCAN", "starting_structure": "a calculated one from the Open Quantum Materials Database"}, "ground_state": {"method": "r²SCAN", "program": "dft", "energy_above_hull_meV_per_atom": 0}, "notes_on_the_results": {"notes": ["By their coarse meshes of k-points, the list's energies can be several meV off.", "Spins are opposed in half of the Fe–Fe pairs at 4.27 Å and in all at 6.04 Å. The spins form alternating (101) layers, 3.5 Å apart.", "This is the lowest state found from seven collinear starts. The list's distances and energies, per Fe, are from rougher runs with fewer k-points, on the structure relaxed from parallel spins. With the two compared states relaxed and with the full k-points, this state lies 71 meV per Fe below parallel spins. The list leaves out further states, from −4.9 up."]}}